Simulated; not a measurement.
{"formula": "BiRhSe", "space_group": "P2_13", "property": "point defect", "of": {"defect": "P on Se's site"}, "method": {"name": "r²SCAN supercell at one k-point, searched from several starting structures in PBEsol, corrected for its size, and set against HSE06's band edges", "program": "VASP 6.6.1, with our DFT code for the band edges and the permittivity, and pydefect 0.10.1 for the correction", "known_error": "Twenty-four acceptors' levels were 0.26 eV from measured ones on average, and mostly too deep; formation energies were 0.5 eV off for Schottky and Frenkel pairs, nearly all in halides, and a like calculation of neutral oxygen vacancies was 0.8 eV off."}, "notes": ["This method can miss carriers that trap themselves on low-spin Co in its oxides, so it may miss one on Rh here, and a shallow level may in truth be deep.", "Only the nearest neighbours are listed, so longer bonds may be left out.", "The remaining notes are on the crystal's structure and ground state.", "The ground state's two gaps alone don't show whether spin–orbit coupling has inverted the bands.", "Without spin–orbit coupling, the gap in r²SCAN of a compound of Pb, Bi or Po can be far wider than the real one, as it is in PbTe and Bi₂Te₃.", "With spin–orbit coupling a gap in r²SCAN is usually too narrow, unless the bands are inverted, so it needn't be nearer the real one than the gap without."], "structure": {"cell": {"a": 6.34}, "sites": [["Bi", "4a", 0.3709, 0.3709, 0.3709], ["Rh", "4a", 0.0127, 0.0127, 0.0127], ["Se", "4a", 0.6219, 0.6219, 0.6219]], "relaxed_in": "r²SCAN", "starting_structure": "a calculated one from the Materials Project"}, "values": {"host_band_gap_eV": 0.7, "stable_charges": [0, -1], "transition_levels": [{"charges": "0/-1", "above_valence_band_eV": 0.0, "below_conduction_band_eV": 0.7, "kind": "shallow acceptor"}], "formation_energy_with_fermi_level_at_valence_band_top_eV": {"0": 1.45, "-1": 1.45}, "formation_energy_with_fermi_level_in_mid_gap_eV": 1.1, "growth_for_these_energies": {"favours_the_defect": "most", "chemical_potentials_from_elements_at_0_K_eV": {"P": -1.1, "Se": -0.72}, "in_equilibrium_with": ["elemental Bi", "solid Bi₂Se₃ from the Materials Project", "solid Rh₂P from the Materials Project"]}}, "ground_state": {"method": "r²SCAN", "program": "our DFT code", "energy_above_hull_meV_per_atom": 0, "magnetic_order": "none"}, "notes_on_the_results": {"notes": ["Charges from +1 to −1 were calculated, in a supercell of 48 atoms whose images lie 11.0 Å apart. There, at one k-point, VASP relaxed six defect structures with PBEsol, and then, with r²SCAN, the best at each charge that the defect held. A relaxation stops, often at its first step in the second functional, once it is predicted to gain under 4 meV more in the first or 8 meV in the second, and that gain is counted. One that runs out of steps may have up to 50 meV left. The size correction (after Kumagai and Oba) uses a static permittivity of 35.", "Aligned by the mean electrostatic potential, HSE06's valence-band top lies 0.23 eV below r²SCAN's, and its conduction-band bottom 0.03 eV above r²SCAN's, whose gap is 0.44 eV with the supercell's settings. These values leave out spin–orbit coupling, which narrows the ground state's gap by 0.11 eV. Unless it is said below, a deep level stays put while those edges move, so its depth changes by that edge's shift.", "The level (0/−1) is shallow: no deeper state of its hole was found by a search that began in PBEsol, and a hydrogen-like model with a calculated band mass of 0.34 free-electron masses binds it by under 0.01 eV.", "At a charge of −1, it has 3 Rh at 2.45 Å and 1 Bi at 2.68 Å, where Se had 3 Rh at 2.56 Å and 1 Bi at 2.76 Å.", "These further numbers aren't settled. A state at a charge of 0 isn't counted, since some of the charge is in a band. If it is counted, then by r²SCAN's own states, at +1, 0 and −1, (0/−1) lies 0.08 eV inside the valence band. A carrier in a wide orbital is counted from its band edge there, and moves with it from r²SCAN to HSE06. The energy of so spread a hole depends on the cell. At its one k-point, the perfect crystal's highest filled level lies 0.27 eV below the valence-band top."]}, "run_times": {"this_property": ["Our DFT code, HSE06 single point with band energies (12 atoms, 54 k-points, bands at 4 k-points): 3.2 min on 16 vCPUs (Intel Xeon).", "Our DFT code, HSE06 single point (12 atoms, 54 k-points): 29 s on 16 vCPUs (Intel Xeon).", "Our DFT code, r²SCAN single point with band energies (12 atoms, 5×5×5 k-mesh, bands at 4 k-points): 16 s on 4 vCPUs (Intel Xeon).", "Our DFT code, r²SCAN DFPT Γ-point phonons, permittivity and Born charges with their ground state (12 atoms, 250 k-points, 360-point k-mesh for the field's response in a reduced basis): 33 min on 16 vCPUs (Intel Xeon).", "pydefect, finite-size charge corrections, 6 runs: 2 s each on 4 vCPUs (AMD EPYC), summing to 12 s.", "Its runs, timed or not, include those on the perfect crystal, and any on an element, but not those behind its hull of competing phases."]}}